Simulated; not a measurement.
{"kind": "the pinning of a ferroelectric domain wall by a point defect", "material": "Hf₀.₅Zr₀.₅O₂ (ordered, in planes that alternate along c)", "phase": "the polar orthorhombic phase (Pca2₁), with its long axis a, its polar and spacer layers of oxygen stacked along b, and its polar axis c. Its non-polar parent is taken as the cubic fluorite", "condition": "on its own relaxed lattice", "wall": "180° wall on (010), with the tetragonal pattern reversed and the polar layers in register, which is locally Pbca", "domains": "B is A under the operation (a,b,−c) about a cation's site of the cubic fluorite. The tetragonal pattern is the oxygen columns' alternating shift along a.", "route": "As the wall moves, the threefold oxygens pass through the cations' plane, into the next tetrahedron along c. A layer that is half switched shears towards the monoclinic phase, and isn't counted as a form of this wall.", "defect": "Ca in place of Hf, with a charge of −2", "site": "at (0, 0, 0) of the non-polar parent's cell", "method": "Plane-wave PAW DFT at 0 K, with no applied field and no zero-point energy, in our DFT code, whose builds are named with the runs below. The main method is r²SCAN+rVV10, on whose forces the structures were relaxed. The periodic cell has 168 sites and two walls, and is 35 Å long. Its vectors are held at the clean cell's, midway through a step. The defect repeats every 7.3 Å along the wall, one to 53 Å², and every energy is for that area. A uniform background balances its charge, with no correction. Its images make a charged sheet, whose field can attract a wall that is more polarisable than a domain. One wall was put at 4 places, 5.0 Å apart. At each, the defect began on its own site, wherever the switching had carried that, and its diffusion wasn't searched. Deep in a domain the defect lies 11.3 Å or more from either wall. Each time DFT relaxed it, the learned potential PET-MAD then relaxed 11 shaken copies, and DFT tried the lowest other forms that it found, and those from the wall's other places, if any. PET-MAD also relaxed up to 10 starts each time with one nearby oxygen moved by about 1 Å. DFT tried up to three low forms from those, and any like forms from the other places, short of a hop, which lowered none of the structures. A wall's stated distance leaves out any slide or lean of under a fifth of a step. At its lowest place, the host's moves and any empty site count from a clean cell whose wall lies only about there, which can shift them by 0.1 Å or more. A climbing elastic band joins each place to the next. It began on the clean wall's path, and on another too where PET-MAD found a lower one from other orders of the moving rows. The values in r²SCAN, PBEsol, LDA and HSE06 are single points on the main method's structures, stretched to each one's own lattice, which tend to agree better than separate relaxations would. Our DFT code's energies are on a shifted 2×2×1 k-mesh, at a cutoff of 540 eV (510 in HSE06). Its search for lower electronic states was on for each of those points, which were closed shells, without spin.", "numerical_checks": "For 55 cases in AlN, GaN and ZnO, a cell of 1.5 or 2 times the area, with longer columns, changed 54 bindings by 0.012 eV on average (7% of their mean size, and 0.15 eV at most, though some under 0.04 eV rose by half or more), and one by 0.22 eV, or 46% (GaN's N vacancy with a charge of +3, which took another form in the wider cell). But the barrier through the defect, less the clean wall's, fell in 46 of the 47 that have one, on average by about 100% of its mean size, and in nine enough to change its sign. For three defects in PbTiO₃, at 2.25 times the area, those two changes were 27% and 87%. For six at HfO₂'s Pbca wall, at twice the area, they were 7% and 104%, and for a charged vacancy the second changed sign. At another of HfO₂'s (010) walls three bindings fell by 8 to 38%, most for a charged vacancy that had held the wall partway through a step. So barriers, and such bindings, hold only for the cell that is named. Other walls of fluorites, and the niobates, hadn't been compared so. In 16 cases VASP's bindings on the same structures differed by 4% on average. Three times as many shaken copies changed none of 15 defects in AlN, HfO₂ and PbTiO₃ by over 1 meV, but shakes can miss a lower form altogether. Only fluorites can have had such starts, and the method says if they did. ", "series": ["The 180° wall on (010), with the tetragonal pattern reversed and the polar layers in register, which is locally Pbca, moving so that the threefold oxygens pass through the cations' plane, into the next tetrahedron along c, in Hf₀.₅Zr₀.₅O₂ (ordered, in planes that alternate along c), on its own relaxed lattice, with a defect at (0, 0, 0) of the non-polar parent's cell, in a supercell of 168 sites, changing the defect", "The 180° wall on (010), with the tetragonal pattern reversed and the polar layers in register, which is locally Pbca, moving so that the threefold oxygens pass through the cations' plane, into the next tetrahedron along c, with Ca in place of a cation, with a charge of −2, at (0, 0, 0) of the non-polar parent's cell, in a supercell of 168 sites, changing the crystal"], "lab_check": "No measured wall energy, barrier or binding energy was found for HfO₂ or ZrO₂, so these values are unchecked. Of the first twelve 180° walls calculated in Hf₀.₅Zr₀.₅O₂, the main method's lowest is the one that is locally Pbca, which is the one that has been imaged (PMC8814215). That is a weak test, since earlier calculations agree. A preprint's line scans find more La at two of HfO₂'s walls than in the domains (arXiv:2603.15041), and our mark, set beforehand, was that La paired with a vacancy binds by over 0.05 eV at more than half of the walls. It does so at four of the six that were calculated, one of them by only 0.07 eV, and the other two give no binding, since the vacancy hops. That too is weak, as it tests only a sign, and our rule for telling a hop was settled after those runs.", "frame": "The wall lies in the xy plane, with the domain A above it and B below, and a step moves it upwards, so that B grows. From the non-polar parent, A's cations are shifted against its anions towards +x, and B's towards −x, and at a 90° wall both towards +z as well. A row is a line of atoms along x.", "meanings": "The binding energy is how far the lowest of the wall's places lies below the defect deep in the domain that it prefers. It's about zero or negative for a defect that repels the wall. The highest climb is the largest rise from any place to a later one as the wall passes, where steps beyond those calculated are taken to have the clean barrier.", "binding_energy_eV": {"r²SCAN+rVV10": 0.069, "r²SCAN": 0.073, "PBEsol": 0.066, "LDA": 0.06, "HSE06": 0.079}, "energy_deep_in_B_less_that_deep_in_A_eV": {"r²SCAN+rVV10": 0.0, "r²SCAN": 0.0, "PBEsol": 0.001, "LDA": 0.001, "HSE06": 0.001}, "clean_wall's_barrier_eV": {"r²SCAN+rVV10": 0.743, "r²SCAN": 0.774, "PBEsol": 0.729, "LDA": 0.766, "HSE06": 0.849}, "barrier_of_the_step_through_the_defect_upwards_and_downwards_eV": {"r²SCAN+rVV10": [0.907, 0.848], "r²SCAN": [0.959, 0.913], "PBEsol": [0.893, 0.838], "LDA": [0.896, 0.833], "HSE06": [1.036, 1.0]}, "highest_climb_to_pass_the_defect_upwards_and_downwards_eV": {"r²SCAN+rVV10": [0.915, 0.849], "r²SCAN": [0.959, 0.913], "PBEsol": [0.899, 0.838], "LDA": [0.938, 0.879], "HSE06": [1.036, 1.0]}, "agreement": "The methods agree on the sign of the defect's binding energy to the wall, and span 24% of the largest value. The methods agree on the sign of the barrier of the step through the defect, as the mean of its two directions, less the clean wall's, and span 42% of the largest value. The methods agree on the sign of the highest climb to pass the defect, in the harder direction, less the clean wall's barrier, and span 10% of the largest value.", "as_the_wall_passes": {"states": ["defect deep in A", "wall 8.8 Å below the defect", "top of band 1", "wall 3.8 Å below the defect", "top of band 2", "wall 1.2 Å above the defect", "top of band 3", "wall 6.3 Å above the defect", "defect deep in B"], "energies_eV": {"r²SCAN+rVV10": [0.0, -0.007, 0.699, -0.069, 0.838, -0.01, 0.847, -0.003, 0.0], "r²SCAN": [0.0, -0.006, 0.731, -0.073, 0.886, -0.027, 0.868, -0.004, 0.0], "PBEsol": [0.0, -0.005, 0.694, -0.066, 0.827, -0.011, 0.833, -0.002, 0.001], "LDA": [0.0, -0.005, 0.733, -0.06, 0.836, 0.003, 0.878, -0.001, 0.001], "HSE06": [0.0, -0.006, 0.807, -0.079, 0.957, -0.043, 0.938, -0.003, 0.001]}}, "in_r²SCAN+rVV10": {"clean_wall_energy_mJ_per_m2": -31, "single_domain": {"lattice_Å": {"a": 5.251, "b": 5.039, "c": 5.063}, "change_of_polarisation_as_the_wall_passes_by_Berry_phases_µC_per_cm2": 134.4}, "deep_in_A": {"Ca in place of Hf": {"distances_to_the_nearest_counter_ions_Å": [2.2, 2.25, 2.29, 2.34, 2.36, 2.37, 2.37, 3.23], "Bader_charge": 1.58}, "furthest_move_of_a_host_atom": "O, by 0.22 Å"}, "deep_in_B": {"Ca in place of Hf": {"distances_to_the_nearest_counter_ions_Å": [2.2, 2.25, 2.29, 2.34, 2.36, 2.37, 2.37, 3.23], "Bader_charge": 1.58}, "furthest_move_of_a_host_atom": "O, by 0.22 Å"}, "at_the_lowest_of_the_wall's_places": {"Ca in place of Hf": {"distances_to_the_nearest_counter_ions_Å": [2.2, 2.25, 2.29, 2.36, 2.36, 2.36, 2.38, 3.28], "Bader_charge": 1.58}, "furthest_move_of_a_host_atom": "O, by 0.25 Å"}}, "from_the_last_filled_level_to_the_first_empty_one_on_the_k-mesh_deep_in_A_deep_in_B_and_at_the_lowest_place_eV": {"about": "The charged sheet bends the bands across this cell, which can narrow these by 1 eV or more, and in a squat cell its images can widen them. So they're neither the crystal's gap nor a lone defect's level.", "r²SCAN+rVV10": [3.76, 3.76, 3.79], "HSE06": [4.75, 4.75, 4.79], "with_the_walls_and_no_defect": {"r²SCAN+rVV10": 4.6, "HSE06": 5.72}}, "structure_in_r²SCAN+rVV10": {"about": "The atoms within 3.9 Å of the defect at the lowest of the wall's places, in Å from it.", "atoms": ["Ca 0.000 0.000 0.000", "O 0.720 -0.828 -1.910", "O -1.298 -1.487 1.078", "O 0.752 1.916 -0.993", "O -1.302 1.289 1.492", "O 1.337 -1.601 1.114", "O -2.116 0.529 -0.913", "O 1.345 1.220 1.539", "O -1.841 -2.086 -1.735", "O 3.200 0.506 -0.921", "Zr -2.521 2.307 0.058", "Zr -2.494 -0.311 2.329", "Zr 2.545 2.302 0.048", "Zr 2.532 -0.305 2.336", "Hf 0.005 -2.605 2.345", "Hf 0.026 2.655 2.331", "O 0.573 -3.376 -0.901", "O 0.685 -0.847 3.405", "Zr -2.529 -0.314 -2.639", "Zr 2.555 -0.338 -2.644", "Hf 0.021 -2.559 -2.667", "Hf 0.030 2.661 -2.649", "Zr -2.518 -2.949 0.048", "Zr 2.541 -2.944 0.058"]}, "run_times": ["r²SCAN+rVV10 relaxation of the unit cell in our DFT code, with starts or steps proposed by the learned potential PET-MAD, and its Berry phases (12 atoms): 55 s on 8 vCPUs (AMD EPYC).", "r²SCAN+rVV10 relaxations and elastic bands of a clean wall in our DFT code, with starts or steps proposed by the learned potential PET-MAD (84 atoms): 2,424 s on 8 vCPUs (AMD EPYC).", "r²SCAN+rVV10 single points in our DFT code, with a search for lower electronic states (84 atoms): 437 s on 8 vCPUs (AMD EPYC).", "r²SCAN+rVV10 relaxations and elastic bands of the clean wall in the defect's cell, in our DFT code, with starts or steps proposed by the learned potential PET-MAD (168 atoms): 2,375 s on 16 vCPUs (AMD EPYC).", "r²SCAN+rVV10 relaxations of the defect with the wall at one place, in our DFT code, with starts or steps proposed by the learned potential PET-MAD, 6 runs (168 atoms): 241 to 714 s each on 16 vCPUs (AMD EPYC, Intel Xeon).", "r²SCAN+rVV10 relaxations in our DFT code, where the defect's forms at the wall's places differed, from each other's: 6 s on 16 vCPUs (AMD EPYC).", "a search by the learned potential PET-MAD for forms of the defect with one anion moved far, and r²SCAN+rVV10 relaxations in our DFT code of any low ones, 6 runs: 66 to 115 s each on 16 vCPUs (Intel Xeon).", "r²SCAN+rVV10 elastic bands of one step of the wall, in our DFT code, with starts or steps proposed by the learned potential PET-MAD, 3 runs (168 atoms): 866 to 1,865 s each on 16 vCPUs (AMD EPYC, Intel Xeon).", "r²SCAN+rVV10 single points in our DFT code, with a search for lower electronic states, 2 runs (168 atoms): 890 to 2,057 s each on 16 vCPUs (AMD EPYC, Intel Xeon).", "r²SCAN relaxation of the unit cell in our DFT code, with starts or steps proposed by the learned potential PET-MAD, and its Berry phases (12 atoms): 61 s on 8 vCPUs (AMD EPYC).", "r²SCAN single points in our DFT code, with a search for lower electronic states, 2 runs (168 atoms): 510 to 1,509 s each on 16 vCPUs (AMD EPYC).", "PBEsol relaxation of the unit cell in our DFT code, with starts or steps proposed by the learned potential PET-MAD, and its Berry phases (12 atoms): 62 s on 8 vCPUs (AMD EPYC).", "PBEsol single points in our DFT code, with a search for lower electronic states, 2 runs (168 atoms): 117 to 305 s each on 16 vCPUs (AMD EPYC).", "LDA relaxation of the unit cell in our DFT code, with starts or steps proposed by the learned potential PET-MAD, and its Berry phases (12 atoms): 55 s on 8 vCPUs (AMD EPYC).", "LDA single points in our DFT code, with a search for lower electronic states, 2 runs (168 atoms): 130 to 328 s each on 16 vCPUs (AMD EPYC).", "HSE06 relaxation of the unit cell in our DFT code, with starts or steps proposed by the learned potential PET-MAD (12 atoms): 60 s on 8 vCPUs (AMD EPYC).", "HSE06 single points in our DFT code, with a search for lower electronic states (168 atoms): 93 s on one H200.", "HSE06 single points in our DFT code, with a search for lower electronic states (168 atoms): 166 s on one H100."]}